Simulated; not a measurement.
{"material": "amorphous SiO₂/largely crystalline HfO₂ with an oxide layer of 50% Al and 50% Ho, at 10.9×10¹⁴ cations/cm²", "family": "thinner and thicker dipole layers between amorphous silica and largely crystalline hafnia", "design": {"dopant": "Al", "codopant": "Ho", "share": 50, "cations": 12}, "added_cations_1e14_per_cm2": {"Al": 5.44, "Ho": 5.44}, "method": "Learned potentials made this structure. NEP89 quenched the two films, and PET-MAD relaxed them, and then, with every mass set to 25 u, melted the middle of the stack at 5000 K, held it at 3200 K for 4.5 ps, cooled it to 1400 K in 9 ps and then to 100 K, and relaxed it. r²SCAN in our DFT code at 500 eV (PAW, Γ point, dipole correction) then relaxed it for up to 12 steps, towards 0.12 eV/Å. Atoms tagged 0 stayed where the potentials put them, and those tagged 2 moved as one body. The undoped stacks' and crystalline oxides' values were calculated beforehand in our DFT code, with the same PAW files. A threshold shift is the vacuum step of a blank, which is the same stack with a layer of HfO₂, less this stack's. The learned potential is poor for open 4f shells, so it melted Y in place of Ho, and only the DFT relaxation tells the two apart. There Ho is trivalent, with its 4f electrons held in the core, so their levels are left out of the gap. The blank's layer has as many cations as this one. What HSE06 adds to the blank is taken from a blank with eight. No cell was tested for whether bonds still join the silica to the hafnia.", "check_against_measurements": "At this dose the method failed its check. With La, Al and Y, mean shifts from the blank were 0.37 V off, where predicting no shift gives 0.29, though the three came out in the measured order. From the stack with no layer, which wasn't the check's zero, they were 0.20 V off. The measured values were interpolated or scaled from other doses, and the other elements and quantities are unchecked at this one. Measured with Al alone, in other stacks: +40 mV for each 10¹⁴/cm² (Suarez-Segovia et al., IEEE Electron Device Letters), and +0.12 V for 0.56 nm of its oxide (Zheng et al., IEEE Transactions on Electron Devices, 2022). No measured shift was compared for Ho.", "limits": "There is no silicon channel, gate metal or fixed charge, and the layer was put at the interface by hand. The potentials have no explicit long-range electrostatics. PET-MAD's energies favour large dipoles more than r²SCAN's do, so it probably exaggerates differences between layers. The slab's free faces can set its gap. The melt's height is fixed by an assumed volume for each oxide, which the added thickness mostly repeats.", "note": "This is one small glass. Its step scatters from glass to glass by 0.6 to 1.2 V, depending on the layer, so only the mean of many is a prediction. A state's shares are as our DFT code divides it among the atoms, and another division would give other shares.", "caution": "Some of these results are doubtful; see the notes after them.", "zero_of_the_shifts": "The blank only adds HfO₂ to HfO₂, which should shift nothing, yet its vacuum step lies 0.41 ± 0.05 V from that of the stack with no layer, for an unknown cause. So the zero of these shifts is unsure by about that much, and those from the blank were mostly more negative than the measured ones. This layer's mean shift is negative from the blank and positive from the stack with no layer, so the calculation doesn't show which way it moves a threshold.", "threshold_shift_of_all_cells_V": {"mean": -0.282, "standard_error": 0.087, "cells": 128, "mean_from_the_stack_with_no_layer": 0.128}, "r2SCAN": {"vacuum_step_hafnia_less_silica_eV": -1.15, "slab_gap_eV": 4.409, "highest_filled_state_shares": {"Si": 0.02, "O": 0.95, "Hf": 0.0, "Al": 0.0, "Ho": 0.03}, "lowest_empty_state_shares": {"Si": 0.0, "O": 0.4, "Hf": 0.59, "Al": 0.0, "Ho": 0.0}, "threshold_shift_V": -0.611, "largest_force_left_eV_per_angstrom": 0.38, "dopants": {"Al": {"effective_coordination_number": 4.16, "oxygen_bond_angstrom": 1.793, "share_of_its_oxygens_on_Si": 0.23, "share_of_its_oxygens_on_Hf": 0.64}, "Ho": {"effective_coordination_number": 5.07, "oxygen_bond_angstrom": 2.257, "share_of_its_oxygens_on_Si": 0.58, "share_of_its_oxygens_on_Hf": 0.21}}, "Si_O_Si_bridges": 41, "oxygens_on_one_Si": 14, "O_O_bonds": 0}, "structure_from_the_learned_potentials": {"cell_angstrom": [10.5, 10.5, 30.0], "elements": "Si O O Si O O O O O O O O O O Si O O O O Si O Si O Si O O O Si O O Si O Si Si O O O O O Si O O Si Si Si Si Si O O O O O O Si Si O O O Si Si Si Si O O O O O O Si Si O O O O Hf O O Hf Hf O O Hf O O O O O Hf Hf O O Hf Hf O O Hf O O O O O Hf O O O Hf Hf Hf O O Hf O O O Hf O O O O O O O O Hf O Hf Hf Hf Hf O O O O O O O O Hf Hf Hf Hf O O O O Al O O O O O O O O Al O O Ho Al Al Ho O Ho O O Al O O O Ho Ho O Al Ho", "tags": "100111110011010010000000101011011001100100010100000110010011110011111001221221222221111112221121211121212221121212221122112211212111221212221111111111111111111111111111111111", "positions_angstrom": [[5.719, 5.735, 10.008], [6.033, 1.217, 6.462], [3.886, 8.082, 8.777], [3.327, 4.032, 14.042], [1.347, 1.493, 12.088], [0.273, 6.924, 11.885], [10.355, 0.617, 9.79], [6.621, 7.077, 10.042], [4.447, 2.524, 8.188], [1.002, 2.716, 5.425], [3.153, 3.382, 12.522], [6.56, 4.424, 10.585], [8.086, 0.843, 8.147], [1.576, 7.934, 9.95], [3.244, 1.565, 8.718], [6.092, 9.52, 7.994], [0.51, 4.192, 12.142], [9.304, 9.105, 8.196], [6.905, 5.936, 6.19], [1.547, 9.244, 6.028], [5.449, 5.414, 8.44], [9.769, 4.477, 8.657], [0.288, 3.91, 7.557], [2.596, 6.413, 6.151], [6.653, 0.702, 12.089], [10.462, 9.365, 5.749], [8.25, 9.844, 10.486], [6.982, 0.121, 7.164], [2.155, 3.261, 14.899], [4.491, 5.938, 11.023], [2.14, 1.703, 6.039], [8.84, 5.476, 11.368], [5.212, 10.375, 12.034], [4.805, 9.402, 8.965], [7.857, 9.764, 6.095], [8.909, 3.512, 9.719], [2.692, 7.993, 12.465], [8.753, 5.523, 7.967], [1.642, 5.239, 5.553], [2.887, 2.02, 11.762], [5.622, 3.816, 6.289], [9.032, 7.354, 6.132], [8.516, 5.862, 6.403], [8.107, 10.49, 12.042], [4.952, 2.414, 6.637], [0.256, 0.508, 11.388], [9.152, 8.893, 6.561], [4.192, 6.049, 6.132], [2.104, 0.169, 5.487], [2.278, 7.878, 5.446], [9.487, 4.816, 5.542], [2.841, 2.091, 10.16], [0.613, 9.496, 11.742], [5.515, 5.344, 6.804], [2.284, 7.912, 8.529], [5.161, 9.598, 10.588], [2.138, 6.531, 7.706], [2.01, 1.713, 7.676], [9.028, 10.411, 9.126], [1.416, 8.087, 11.552], [0.012, 5.404, 11.288], [8.037, 4.035, 11.067], [3.814, 0.082, 8.555], [1.738, 9.137, 7.632], [0.261, 5.31, 9.688], [8.07, 3.297, 12.503], [5.241, 9.421, 13.357], [3.424, 9.14, 18.568], [3.481, 8.605, 17.007], [0.465, 4.179, 5.967], [3.65, 2.209, 5.69], [3.992, 0.915, 12.17], [7.194, 10.078, 24.509], [1.947, 3.066, 24.526], [7.404, 8.262, 20.418], [1.947, 10.071, 24.514], [4.39, 6.564, 24.575], [2.125, 8.434, 20.422], [5.819, 3.067, 23.035], [9.634, 3.07, 24.572], [7.194, 3.074, 24.502], [0.574, 10.072, 23.042], [9.636, 6.574, 24.566], [3.318, 6.75, 20.341], [5.836, 8.431, 19.128], [8.485, 10.143, 20.523], [4.875, 3.87, 14.409], [4.517, 2.788, 18.511], [7.389, 4.784, 20.471], [1.946, 6.574, 24.525], [4.39, 3.061, 24.57], [0.576, 3.073, 23.051], [2.37, 4.76, 20.406], [8.659, 6.349, 20.475], [9.959, 4.821, 22.757], [8.094, 0.697, 16.411], [1.983, 8.319, 22.563], [9.767, 10.055, 16.918], [6.054, 10.044, 20.971], [0.735, 10.022, 20.903], [7.231, 8.321, 22.558], [10.169, 6.674, 19.092], [9.957, 8.323, 22.751], [0.857, 6.697, 20.883], [1.986, 4.824, 22.57], [8.489, 8.322, 24.14], [3.238, 1.314, 24.148], [7.187, 1.32, 20.302], [3.902, 4.737, 18.956], [7.232, 4.829, 22.554], [2.014, 1.261, 20.527], [4.39, 10.064, 24.573], [1.994, 8.599, 16.308], [9.636, 10.072, 24.566], [8.486, 1.322, 24.137], [7.23, 1.322, 22.551], [10.408, 8.339, 14.802], [8.75, 8.234, 18.863], [9.958, 1.325, 22.753], [4.703, 1.315, 22.751], [3.272, 2.789, 20.27], [0.842, 4.824, 19.141], [4.708, 4.818, 22.76], [3.238, 8.314, 24.148], [6.087, 3.108, 20.798], [4.819, 6.595, 18.983], [8.486, 4.821, 24.14], [9.862, 10.008, 19.048], [5.82, 10.067, 23.04], [0.836, 3.048, 20.92], [6.08, 6.509, 20.923], [0.61, 1.248, 19.001], [1.982, 1.326, 22.563], [4.706, 8.315, 22.757], [10.377, 6.285, 17.045], [7.196, 6.573, 24.519], [1.129, 0.833, 15.445], [0.577, 6.572, 23.048], [5.825, 6.568, 23.045], [3.242, 4.815, 24.153], [10.197, 3.096, 19.092], [3.339, 10.19, 20.682], [6.132, 3.16, 17.327], [0.772, 8.4, 18.917], [6.336, 1.121, 15.254], [0.629, 9.687, 15.796], [8.575, 3.005, 20.353], [10.355, 4.921, 14.812], [5.452, 1.013, 19.065], [6.507, 5.483, 18.673], [8.83, 4.443, 18.213], [8.291, 1.115, 18.411], [4.458, 9.468, 16.092], [3.052, 2.181, 17.432], [4.806, 9.916, 19.611], [7.273, 9.343, 15.719], [8.798, 2.095, 15.216], [4.544, 6.904, 12.878], [7.213, 4.49, 17.424], [9.72, 4.688, 16.478], [1.233, 6.618, 15.236], [0.253, 3.199, 16.996], [8.278, 7.738, 14.776], [7.896, 4.894, 15.867], [3.977, 7.055, 17.192], [5.711, 9.989, 15.051], [6.885, 6.926, 13.238], [3.01, 5.65, 14.067], [9.406, 0.968, 12.214], [10.471, 2.954, 13.816], [8.017, 7.518, 11.464], [8.263, 9.206, 12.965], [1.691, 2.256, 16.334], [6.877, 3.164, 14.488]]}, "structure_after_r2SCAN": {"cell_angstrom": [10.5, 10.5, 30.0], "elements": "Si O O Si O O O O O O O O O O Si O O O O Si O Si O Si O O O Si O O Si O Si Si O O O O O Si O O Si Si Si Si Si O O O O O O Si Si O O O Si Si Si Si O O O O O O Si Si O O O O Hf O O Hf Hf O O Hf O O O O O Hf Hf O O Hf Hf O O Hf O O O O O Hf O O O Hf Hf Hf O O Hf O O O Hf O O O O O O O O Hf O Hf Hf Hf Hf O O O O O O O O Hf Hf Hf Hf O O O O Al O O O O O O O O Al O O Ho Al Al Ho O Ho O O Al O O O Ho Ho O Al Ho", "tags": "100111110011010010000000101011011001100100010100000110010011110011111001221221222221111112221121211121212221121212221122112211212111221212221111111111111111111111111111111111", "positions_angstrom": [[5.678, 5.738, 10.03], [6.033, 1.217, 6.462], [3.886, 8.082, 8.777], [3.033, 3.969, 13.976], [1.239, 1.244, 12.031], [0.43, 6.632, 11.999], [10.31, 0.512, 9.777], [6.644, 7.019, 10.194], [4.447, 2.524, 8.188], [1.002, 2.716, 5.425], [3.02, 3.184, 12.525], [6.49, 4.378, 10.569], [8.086, 0.843, 8.147], [1.59, 7.838, 9.961], [3.244, 1.565, 8.718], [6.092, 9.52, 7.994], [0.399, 3.821, 11.872], [9.304, 9.105, 8.196], [6.905, 5.936, 6.19], [1.547, 9.244, 6.028], [5.449, 5.414, 8.44], [9.769, 4.477, 8.657], [0.288, 3.91, 7.557], [2.596, 6.413, 6.151], [6.443, 0.797, 11.998], [10.462, 9.365, 5.749], [8.102, 9.85, 10.448], [6.982, 0.121, 7.164], [2.018, 3.113, 14.921], [4.449, 5.896, 11.059], [2.14, 1.703, 6.039], [8.82, 5.41, 11.351], [5.081, 10.299, 11.943], [4.805, 9.402, 8.965], [7.857, 9.764, 6.095], [8.856, 3.481, 9.589], [2.597, 7.945, 12.562], [8.753, 5.523, 7.967], [1.642, 5.239, 5.553], [2.712, 1.879, 11.709], [5.622, 3.816, 6.289], [9.032, 7.354, 6.132], [8.516, 5.862, 6.403], [7.876, 10.491, 11.973], [4.952, 2.414, 6.637], [0.141, 0.279, 11.353], [9.152, 8.893, 6.561], [4.192, 6.049, 6.132], [2.104, 0.169, 5.487], [2.278, 7.878, 5.446], [9.487, 4.816, 5.542], [2.745, 2.082, 10.127], [0.42, 9.244, 11.691], [5.515, 5.344, 6.804], [2.284, 7.912, 8.529], [5.182, 9.55, 10.529], [2.138, 6.531, 7.706], [2.01, 1.713, 7.676], [8.954, 10.367, 9.13], [1.393, 7.929, 11.551], [-0.008, 5.209, 11.266], [8.009, 4.01, 10.903], [3.814, 0.082, 8.555], [1.738, 9.137, 7.632], [0.241, 5.309, 9.674], [8.064, 3.095, 12.206], [4.988, 9.256, 13.155], [2.721, 8.687, 17.867], [2.781, 8.488, 16.23], [0.465, 4.179, 5.967], [3.65, 2.209, 5.69], [3.824, 0.777, 12.071], [6.416, 9.928, 23.613], [1.168, 2.917, 23.631], [6.646, 8.105, 19.537], [1.168, 9.922, 23.619], [3.611, 6.414, 23.68], [1.393, 8.276, 19.572], [5.04, 2.917, 22.139], [8.855, 2.921, 23.677], [6.415, 2.924, 23.607], [-0.205, 9.922, 22.147], [8.857, 6.424, 23.671], [2.574, 6.584, 19.53], [5.131, 8.308, 18.242], [7.742, 9.949, 19.672], [4.636, 4.213, 14.216], [3.916, 2.716, 18.11], [6.644, 4.686, 19.545], [1.167, 6.424, 23.629], [3.611, 2.912, 23.675], [-0.203, 2.923, 22.156], [1.595, 4.692, 19.558], [7.879, 6.264, 19.705], [9.18, 4.672, 21.861], [7.39, 0.67, 15.844], [1.204, 8.169, 21.667], [9.038, 9.841, 16.125], [5.317, 9.856, 20.117], [0.018, 9.894, 20.005], [6.452, 8.171, 21.662], [9.372, 6.459, 18.304], [9.178, 8.173, 21.855], [0.108, 6.51, 20.024], [1.207, 4.674, 21.674], [7.71, 8.172, 23.244], [2.46, 1.164, 23.252], [6.484, 1.157, 19.494], [3.126, 4.636, 18.058], [6.454, 4.68, 21.658], [1.363, 1.205, 19.543], [3.61, 9.914, 23.677], [1.296, 8.456, 15.598], [8.857, 9.922, 23.67], [7.707, 1.172, 23.241], [6.45, 1.173, 21.655], [9.771, 8.217, 14.156], [7.984, 8.062, 17.946], [9.179, 1.175, 21.857], [3.924, 1.165, 21.856], [2.558, 2.832, 19.774], [0.068, 4.687, 18.258], [3.929, 4.668, 21.864], [2.459, 8.164, 23.253], [5.246, 2.992, 19.834], [4.046, 6.513, 18.094], [7.707, 4.672, 23.244], [9.202, 9.816, 18.295], [5.041, 9.918, 22.145], [0.044, 2.874, 20.012], [5.291, 6.349, 20.007], [-0.162, 1.066, 18.122], [1.204, 1.177, 21.667], [3.927, 8.166, 21.862], [9.387, 6.267, 16.208], [6.417, 6.423, 23.623], [0.53, 0.778, 14.923], [-0.202, 6.423, 22.152], [5.046, 6.418, 22.15], [2.462, 4.665, 23.257], [9.341, 2.88, 18.351], [2.606, 10.091, 19.757], [5.509, 2.988, 16.935], [0.014, 8.187, 18.094], [5.655, 1.129, 14.757], [-0.001, 9.596, 15.08], [7.77, 2.894, 19.686], [9.962, 4.701, 14.241], [4.804, 0.811, 18.255], [5.785, 5.527, 17.706], [8.053, 4.423, 17.62], [7.762, 1.17, 17.767], [3.597, 9.693, 15.612], [2.222, 1.788, 17.415], [4.096, 9.745, 18.765], [6.448, 9.366, 15.635], [8.19, 1.81, 14.515], [4.354, 6.637, 13.022], [6.486, 4.348, 16.624], [9.082, 4.539, 15.754], [0.63, 6.502, 14.403], [-0.475, 3.022, 16.297], [7.848, 7.822, 15.11], [7.374, 4.373, 15.15], [3.486, 7.017, 16.146], [5.044, 9.985, 14.772], [6.657, 6.842, 13.46], [2.499, 5.496, 13.78], [9.308, 0.775, 12.179], [10.055, 2.636, 13.507], [7.853, 7.406, 11.818], [7.759, 9.286, 12.976], [1.115, 2.048, 16.046], [6.402, 2.919, 13.694]]}, "notes_on_the_results": {"known_limit": "Where our DFT code holds a lanthanide's 4f shell in the core, it uses pslibrary's PAW files with an added f projector. That projector was set by agreement with VASP, so a repeat in VASP isn't wholly independent. "}, "run_times": ["melt and quench of 2 cells with the learned potential PET-MAD, 64 runs (174 atoms): 2,247 to 5,195 s each on 4 vCPUs (AMD EPYC, Intel Xeon).", "r²SCAN relaxation in our DFT code, 128 runs (174 atoms): 154 to 872 s each on 16 vCPUs (AMD EPYC, Intel Xeon).", "HSE06 single point in our DFT code, 4 runs (174 atoms): 819 to 1,365 s each on 16 vCPUs (AMD EPYC, Intel Xeon)."]}